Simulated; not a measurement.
{"formula": "Ti2CrSi6", "space_group": "C222", "property": "optical response and colour of a metal", "method": {"name": "r²SCAN", "program": "dft", "known_error": "In our tests on 21 metals, its reflectance near 633 nm missed the measured one by 4 percentage points in the median, but by 19 to 28 in copper, TiN and AuAl₂, and in an earlier test by 38 in VN."}, "notes": ["The spectrum is that of independent particles, without local fields or spin–orbit coupling. The free electrons' damping isn't calculated, but taken as 0.1 eV. The transitions between bands are smeared by 0.1 eV, and their lifetimes, which would smooth peaks and dips, are left out.", "A reflectance is a flat surface's at normal incidence, and the colour is that of its mirror reflection in daylight. They and ε are means over polarisations. The film is free-standing and has that mean ε, and the sunlight is AM1.5G. The sphere is far smaller than the wavelength, and a value for a range is a mean over photon energy.", "The lowest plasmon is taken as the first energy at which ε₁ rises through zero with an ε₂ under 2, or under 5 if that zero is sharp. The strongest peak of energy loss can lie far higher. Over 8 eV ε₁ often grazes zero, so the plasmon can be many eV wide, and another zero could have counted. Its energy hasn't been tested against measurement.", "The remaining notes are on the crystal's structure and ground state.", "r²SCAN puts the magnetic metals Cr, Fe and Co too low in energy beside many of their compounds, so one that has been made can seem unstable, most of all where that element is among its competing phases."], "structure": {"cell": {"a": 4.596, "b": 8.043, "c": 6.407}, "sites": [["Ti", "4k", 0.25, 0.25, 0.6645], ["Cr", "2a", 0, 0, 0], ["Si", "4g", 0, 0.3338, 0], ["Si", "8l", 0.2416, 0.4221, 0.3269]], "relaxed_in": "r²SCAN", "starting_structure": "a calculated one from the Materials Project"}, "values": {"unscreened_plasma_energy_of_free_electrons_eV": 3.34, "least_unscreened_plasma_energy_over_polarisations_eV": 3.16, "polarisation_of_plasmon_and_onset": "none, as they are those of the mean ε", "lowest_plasmon_eV": 20.09, "interband_onset_eV": null, "reflectance_percent": {"450 nm": 48, "550 nm": 49, "633 nm": 50, "650 nm": 49}, "permittivity_at_633_nm": {"ε1": 17, "ε2": 21}, "interband_ε2": {"0.5 eV": 36, "0.75 eV": 33, "1 eV": 26, "1.25 eV": 19, "1.5 eV": 17, "2 eV": 22, "3 eV": 19, "5 eV": 23}, "colour_CIELAB": {"L*": 76, "a*": 1, "b*": 2, "C*": 2}, "sunlight_absorbed_by_an_opaque_piece_percent": 50, "daylight_through_a_10_nm_film_percent": 20, "width_of_hyperbolic_range_eV": 0.0, "absorption_of_a_small_sphere_in_water_um2_per_um3": {"400 to 700 nm": 8.4, "700 to 1350 nm": 4.6}, "mean_interband_ε2_from_800_to_2500_nm": 26}, "ground_state": {"method": "r²SCAN", "program": "dft", "energy_above_hull_meV_per_atom": 62, "magnetic_order": "none"}, "notes_on_the_results": {"notes": ["The free electrons' plasma energy is 3.34 eV (3.4 along a, 3.2 along b and 3.4 along c). The mean ε₁ first rises through zero at 0.60 eV, but with an ε₂ of 41 that is too damped to count as a plasmon. The lowest zero that is sharp, or has little loss, is the plasmon at 20.09 eV.", "Up to 8 eV, the mean ε₂ of the transitions between bands has local peaks of 23 at 2.1 eV and 24 at 4.8 eV. It is already over 1 at 0.3 eV, the lowest energy that is looked at, so no onset is given. A clear window, in which it stays under 1 just above the plasmon, is looked for only where the plasmon lies under 5 eV.", "At 633 nm, depending on the polarisation, it reflects 49% along a, 52% along b and 48% along c, a contrast of 4 points.", "The absorption of a small sphere of it in water has no strong, clear peak between 0.5 and 5 eV, but rises to 23 μm² per μm³ by 5 eV. The sphere's plasmon needs ε₁ near −3.5 and a small ε₂.", "From 0.50 eV to 0.93 eV, ε₁ is negative for one polarisation and positive for another, and that is the widest of several such stretches. But to count as hyperbolic it has to be larger in size than ε₂ in both, and no such range is 0.05 eV wide. Within that stretch it comes nearest at 0.57 eV, where ε is −8.4 + 48i along a, 7.1 + 40i along b and −3.7 + 37i along c."]}, "run_times": {"this_property": ["r²SCAN single point with independent-particle optics (9 atoms, 480 k-points, 240-point k-mesh for the optics, 85 bands, k·p interpolation between the k-points): 65 s on 4 vCPUs (AMD EPYC)."]}}